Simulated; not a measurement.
{"formula": "Zn2Ge2AsP3", "space_group": "C2", "property": "band gap", "method": {"name": "HSE06, without phonons or spin–orbit coupling, but for the values that name the coupling", "program": "dft", "known_error": "In our tests on 150 semiconductors to which it gave 1 to 4 eV, HSE06 missed the measured gap by 0.3 eV on average, and was up to about 1 eV too narrow in ionic ones."}, "notes": ["HSE06's band edges were sought on its k-mesh, at points where the ground state's bands lie at or near their edges, and where its own levels pointed to a narrower gap. So a place that symmetry doesn't fix is usually taken from those bands, and is only rough.", "Coordinates of k are in the reciprocal axes of the conventional cell."], "structure": {"cell": {"a": 12.141, "b": 5.493, "c": 5.511, "beta": 116.75}, "sites": [["Zn", "4c", 0.1291, 0, 0.87], ["Ge", "4c", 0.1264, 0.5134, 0.3812], ["As", "2a", 0, 0.2565, 0], ["P", "2b", 0, 0.7553, 0.5], ["P", "4c", 0.2501, 0.2593, 0.7442]], "relaxed_in": "r²SCAN", "starting_structure": "a calculated one from the Open Quantum Materials Database"}, "values": {"band_gap_eV": 1.8, "gap_type": "indirect", "valence_top_at": "Γ", "conduction_bottom_at": "near k = (1, 0.1, 0)", "least_direct_gap_eV": 1.94, "least_direct_gap_at": "Γ", "band_gap_with_spin_orbit_eV": 1.78}, "ground_state": {"method": "r²SCAN", "program": "dft", "energy_above_hull_meV_per_atom": 4, "band_gap_eV": 1.34, "magnetic_order": "none"}, "notes_on_the_results": {"notes": ["The gap with spin–orbit coupling is HSE06's, less the 0.02 eV that the coupling takes from the gap in r²SCAN on this structure."]}, "run_times": {"this_property": ["HSE06 single point with band energies (8 atoms, 5×5×5 k-mesh, bands at 4 k-points): 69 s on 16 vCPUs (AMD EPYC).", "r²SCAN+SOC single point with band energies (8 atoms, 60 k-points, with a search for the band edges): 1.7 min on 16 vCPUs (AMD EPYC).", "Together these used 46 vCPU-minutes.", "Of these, the runs added for a study of the band edges with spin–orbit coupling used 28 vCPU-minutes."]}}